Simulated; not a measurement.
{"formula": "CaIr2Al2", "space_group": "P4/nmm", "property": "Bader charges", "method": {"name": "r²SCAN, with Bader's analysis of the density", "program": "our DFT code", "known_error": "In our tests on over 100 crystals, our DFT code's and VASP's mean charges of an element differed by 0.01 e in the median, and by about 0.3 e at most, in perchlorates, where our DFT code's match a calculation with all the electrons."}, "notes": ["Sites are numbered by element in the order of the structure's list, and are given only where an element's atoms differ by 0.05 e or more.", "A Bader charge is not an oxidation state: in a salt it's usually smaller, and in an alloy it also counts how the atoms share the space.", "Our own script averages the atoms' charges, and gives any maximum of the density on a bond between two like atoms of a non-metal or metalloid to those atoms.", "Electrons between the atoms, as in an electride, count as an atom's unless the density has a maximum there.", "The values leave out spin–orbit coupling."], "structure": {"origin_choice": 2, "cell": {"a": 4.23, "c": 10.083}, "sites": [["Ca", "2c", 0.25, 0.25, 0.2386], ["Ir", "2a", 0.75, 0.25, 0], ["Ir", "2c", 0.25, 0.25, 0.6303], ["Al", "2b", 0.75, 0.25, 0.5], ["Al", "2c", 0.25, 0.25, 0.8772]], "relaxed_in": "r²SCAN", "starting_structure": "a calculated one from the Open Quantum Materials Database"}, "values": {"mean_charges_e": {"Ca": 1.44, "Ir": -2.68, "Al": 1.95}, "charges_of_unlike_sites_e": {"Ir1": -2.11, "Ir2": -3.24, "Al1": 1.91, "Al2": 2.0}, "mean_basin_volumes_Å3": {"Ca": 13.1, "Ir": 32.0, "Al": 6.5}}, "ground_state": {"method": "r²SCAN", "program": "our DFT code", "energy_above_hull_meV_per_atom": 31, "magnetic_order": "none"}, "repeats": [{"of": "Bader's analysis", "report": ["The program critic2 divided VASP's r²SCAN density of our DFT code's structure among the atoms by Bader's method.", "Bader charges, in e, as each element's mean: Ca +1.44, Ir −2.63 and Al +1.91.", "Where an element's atoms differ, their charges by site are: Ir1 −2.07, Ir2 −3.19, Al1 +1.87 and Al2 +1.94."]}], "run_times": {"this_property": ["Our DFT code, r²SCAN single point with Bader charges (10 atoms, 486 k-points): 28 s on 4 vCPUs (AMD EPYC)."]}}